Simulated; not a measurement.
{"material": "amorphous SiO₂/largely crystalline HfO₂ with an oxide layer of 50% Ca and 50% Mg, at 10.9×10¹⁴ cations/cm²", "family": "thinner and thicker dipole layers between amorphous silica and largely crystalline hafnia", "design": {"dopant": "Ca", "codopant": "Mg", "share": 50, "cations": 12}, "added_cations_1e14_per_cm2": {"Ca": 5.44, "Mg": 5.44}, "method": "Learned potentials made this structure. NEP89 quenched the two films, and PET-MAD relaxed them, and then, with every mass set to 25 u, melted the middle of the stack at 5000 K, held it at 3200 K for 4.5 ps, cooled it to 1400 K in 9 ps and then to 100 K, and relaxed it. r²SCAN at 500 eV (PAW, Γ point, dipole correction) then relaxed it for up to 12 steps, towards 0.12 eV/Å. Atoms tagged 0 stayed where the potentials put them, and those tagged 2 moved as one body. The undoped stacks' and crystalline oxides' values were calculated beforehand in the DFT code, with the same PAW files. A threshold shift is the vacuum step of a blank, which is the same stack with a layer of HfO₂, less this stack's. The blank's layer has as many cations as this one. What HSE06 adds to the blank is taken from a blank with eight. No cell was tested for whether bonds still join the silica to the hafnia.", "check_against_measurements": "At this dose the method failed its check. With La, Al and Y, mean shifts from the blank were 0.37 V off, where predicting no shift gives 0.29, though the three came out in the measured order. From the stack with no layer, which wasn't the check's zero, they were 0.20 V off. The measured values were interpolated or scaled from other doses, and the other elements and quantities are unchecked at this one. No measured shift was compared for Ca. Measured with Mg alone, in other stacks: −0.2 V (Ritzenthaler et al., ICICDT 2015) and −0.5 V (Sato et al., VLSI Symposium 2008), both at unknown doses.", "limits": "There is no silicon channel, gate metal or fixed charge, and the layer was put at the interface by hand. The potentials have no explicit long-range electrostatics. PET-MAD's energies favour large dipoles more than r²SCAN's do, so it probably exaggerates differences between layers. The slab's free faces can set its gap. The melt's height is fixed by an assumed volume for each oxide, which the added thickness mostly repeats.", "note": "This is one small glass. Its step scatters from glass to glass by 0.6 to 1.2 V, depending on the layer, so only the mean of many is a prediction. A state's shares are as the DFT code divides it among the atoms, and another division would give other shares.", "zero_of_the_shifts": "The blank only adds HfO₂ to HfO₂, which should shift nothing, yet its vacuum step lies 0.41 ± 0.05 V from that of the stack with no layer, for an unknown cause. So the zero of these shifts is unsure by about that much, and those from the blank were mostly more negative than the measured ones.", "threshold_shift_of_all_cells_V": {"mean": -1.0, "standard_error": 0.08, "cells": 127, "mean_from_the_stack_with_no_layer": -0.579}, "r2SCAN": {"vacuum_step_hafnia_less_silica_eV": -2.634, "slab_gap_eV": 2.826, "highest_filled_state_shares": {"O": 0.94, "Si": 0.04, "Hf": 0.0, "Mg": 0.01, "Ca": 0.02}, "lowest_empty_state_shares": {"O": 0.4, "Si": 0.0, "Hf": 0.6, "Mg": 0.0, "Ca": 0.0}, "threshold_shift_V": 0.505, "largest_force_left_eV_per_angstrom": 0.07, "dopants": {"Ca": {"effective_coordination_number": 4.9, "oxygen_bond_angstrom": 2.382, "share_of_its_oxygens_on_Si": 0.85, "share_of_its_oxygens_on_Hf": 0.22}, "Mg": {"effective_coordination_number": 4.19, "oxygen_bond_angstrom": 2.006, "share_of_its_oxygens_on_Si": 0.73, "share_of_its_oxygens_on_Hf": 0.36}}, "Si_O_Si_bridges": 35, "oxygens_on_one_Si": 26, "O_O_bonds": 0}, "structure_from_the_learned_potentials": {"cell_angstrom": [10.5, 10.5, 29.0], "elements": "O Si O O O O O O O O O O O Si Si Si O O Si Si O O O O Si Si O Si Si O Si O Si O O O O Si O Si Si O O O Si O O O O O Si O O O O O O O Si O Si O Si O O Si Si Si Si O O O O Hf O O O Hf O O O Hf O O Hf O O Hf Hf O O Hf O O O O Hf O O O O Hf Hf O Hf O Hf Hf O Hf O O O Hf O O Hf O O Hf O O O Hf Hf O Hf O O O O Hf Hf O O Hf O O O O O Hf O O Mg Ca O Mg Mg Ca O O Mg Mg O Ca Mg Ca O O Ca O O O Ca O O O", "tags": "100110001110111100110010000011100110110001111101011010011110000111001100121121222111221122211111122121222221211212221121221121112212211221112221111111111111111111111111", "positions_angstrom": [[7.279, 3.119, 13.316], [8.002, 7.991, 5.981], [7.133, 3.147, 7.352], [7.899, 6.612, 9.511], [1.594, 3.678, 12.076], [8.863, 3.274, 5.444], [6.727, 7.056, 5.595], [1.797, 2.548, 8.431], [0.146, 9.545, 11.945], [7.873, 7.57, 13.733], [1.081, 5.874, 10.434], [3.029, 1.208, 6.517], [8.465, 0.36, 11.505], [7.791, 2.42, 14.707], [9.621, 5.674, 16.83], [2.122, 5.582, 16.86], [7.755, 9.486, 5.32], [6.931, 1.698, 5.096], [7.507, 7.146, 15.232], [4.715, 10.325, 12.189], [6.109, 5.636, 7.728], [7.339, 0.576, 7.456], [10.444, 3.474, 10.091], [2.779, 5.827, 8.333], [5.842, 5.8, 6.14], [6.678, 1.872, 8.223], [9.803, 2.257, 7.9], [6.895, 0.259, 5.897], [4.243, 8.78, 9.381], [6.012, 6.487, 15.216], [0.509, 4.502, 11.224], [10.271, 7.116, 8.113], [10.006, 3.238, 6.582], [1.208, 2.563, 16.337], [4.568, 3.537, 11.997], [5.298, 10.439, 5.899], [6.044, 5.246, 10.419], [4.807, 5.027, 11.513], [10.113, 4.796, 7.028], [2.876, 5.554, 6.733], [8.895, 7.682, 8.771], [7.043, 2.155, 9.711], [5.311, 5.827, 12.829], [4.551, 9.672, 10.662], [9.732, 10.164, 10.796], [2.826, 2.86, 14.313], [8.03, 8.326, 7.566], [3.564, 5.803, 10.862], [1.516, 6.285, 6.148], [5.152, 9.061, 13.121], [2.635, 2.037, 15.69], [4.183, 9.732, 8.065], [5.899, 0.848, 12.374], [0.881, 2.665, 5.932], [4.234, 6.1, 6.01], [9.267, 8.88, 9.802], [3.246, 0.468, 12.416], [2.787, 8.001, 9.765], [2.491, 6.36, 9.811], [3.01, 3.944, 6.54], [10.464, 6.344, 6.689], [6.355, 4.455, 5.325], [4.367, 0.51, 7.103], [2.519, 0.429, 15.472], [0.135, 0.778, 9.892], [6.314, 6.284, 9.184], [2.219, 2.569, 6.851], [7.271, 3.165, 5.74], [0.316, 2.21, 9.152], [5.365, 7.602, 9.241], [9.401, 7.14, 5.682], [5.075, 1.674, 8.005], [5.8, 7.23, 18.361], [9.296, 10.076, 23.477], [7.377, 0.817, 15.088], [2.362, 9.481, 18.315], [5.796, 8.613, 22.083], [9.212, 5.708, 19.823], [2.296, 0.836, 21.897], [2.297, 3.361, 22.085], [7.547, 0.87, 23.852], [7.473, 8.564, 18.419], [9.533, 1.677, 18.069], [9.393, 2.418, 14.867], [7.545, 7.494, 22.373], [4.044, 6.121, 23.844], [5.855, 9.873, 18.104], [4.1, 3.129, 18.516], [2.296, 10.078, 23.478], [4.047, 8.929, 23.904], [9.294, 0.83, 21.894], [5.945, 0.738, 19.815], [7.699, 7.22, 20.112], [0.478, 4.609, 19.771], [2.346, 1.903, 18.503], [2.713, 8.055, 14.035], [0.559, 2.954, 18.372], [4.046, 0.87, 23.848], [2.296, 8.611, 22.086], [4.148, 10.05, 20.055], [5.797, 6.087, 21.892], [2.211, 5.765, 19.834], [4.046, 2.246, 22.377], [9.296, 3.356, 22.088], [5.796, 4.83, 23.473], [7.543, 3.68, 23.903], [4.045, 7.497, 22.375], [2.453, 8.989, 15.698], [7.545, 8.928, 23.9], [4.214, 8.645, 18.613], [4.177, 2.034, 20.248], [0.547, 3.677, 23.903], [7.63, 1.907, 20.294], [5.797, 10.079, 23.477], [9.298, 8.608, 22.085], [0.543, 6.118, 23.853], [9.246, 0.598, 19.786], [3.894, 7.235, 20.13], [9.3, 6.08, 21.892], [2.298, 0.476, 19.863], [2.29, 6.085, 21.894], [4.047, 3.68, 23.903], [0.625, 5.501, 16.156], [0.518, 8.504, 18.45], [0.546, 7.491, 22.378], [9.537, 6.83, 18.022], [5.75, 5.748, 19.753], [0.526, 9.93, 19.955], [0.547, 8.927, 23.904], [7.546, 6.121, 23.844], [5.421, 4.699, 17.943], [2.296, 4.829, 23.476], [7.545, 2.243, 22.378], [0.564, 7.187, 20.18], [3.958, 4.674, 19.991], [0.546, 2.242, 22.377], [5.796, 3.363, 22.082], [5.912, 2.09, 18.283], [7.492, 4.689, 19.638], [0.482, 1.96, 20.224], [5.799, 0.837, 21.896], [9.296, 4.828, 23.477], [0.544, 0.868, 23.848], [0.599, 8.843, 16.406], [4.957, 6.323, 16.758], [5.101, 3.998, 14.338], [7.526, 9.914, 19.982], [4.649, 7.379, 13.883], [7.264, 3.597, 17.872], [7.812, 5.69, 12.332], [7.62, 8.284, 16.381], [9.262, 9.554, 18.214], [7.219, 1.912, 11.538], [5.907, 1.353, 16.435], [4.064, 2.316, 16.493], [2.135, 8.997, 12.031], [3.03, 2.417, 12.394], [9.728, 0.462, 16.124], [8.562, 5.909, 15.667], [9.871, 4.942, 12.279], [7.4, 9.786, 13.222], [9.327, 4.348, 17.729], [6.887, 3.134, 15.914], [2.309, 4.399, 17.999], [0.529, 3.779, 14.133], [4.037, 8.21, 16.623], [2.021, 6.817, 17.977], [3.339, 5.582, 15.864]]}, "structure_after_r2SCAN": {"cell_angstrom": [10.5, 10.5, 29.0], "elements": "O Si O O O O O O O O O O O Si Si Si O O Si Si O O O O Si Si O Si Si O Si O Si O O O O Si O Si Si O O O Si O O O O O Si O O O O O O O Si O Si O Si O O Si Si Si Si O O O O Hf O O O Hf O O O Hf O O Hf O O Hf Hf O O Hf O O O O Hf O O O O Hf Hf O Hf O Hf Hf O Hf O O O Hf O O Hf O O Hf O O O Hf Hf O Hf O O O O Hf Hf O O Hf O O O O O Hf O O Mg Ca O Mg Mg Ca O O Mg Mg O Ca Mg Ca O O Ca O O O Ca O O O", "tags": "100110001110111100110010000011100110110001111101011010011110000111001100121121222111221122211111122121222221211212221121221121112212211221112221111111111111111111111111", "positions_angstrom": [[7.582, 3.067, 13.173], [8.002, 7.991, 5.981], [7.133, 3.147, 7.352], [7.945, 6.598, 9.524], [1.803, 3.582, 11.904], [8.863, 3.274, 5.444], [6.727, 7.056, 5.595], [1.797, 2.548, 8.431], [0.257, 9.502, 11.875], [8.281, 7.522, 13.496], [1.195, 5.868, 10.453], [3.029, 1.208, 6.517], [8.577, 0.353, 11.494], [8.205, 2.398, 14.526], [10.142, 5.672, 16.617], [2.647, 5.569, 16.634], [7.755, 9.486, 5.32], [6.931, 1.698, 5.096], [7.997, 7.103, 15.008], [4.868, 10.235, 12.197], [6.109, 5.636, 7.728], [7.339, 0.576, 7.456], [10.463, 3.485, 10.073], [2.779, 5.827, 8.333], [5.842, 5.8, 6.14], [6.678, 1.872, 8.223], [9.803, 2.257, 7.9], [6.895, 0.259, 5.897], [4.338, 8.786, 9.371], [6.527, 6.423, 15.033], [0.663, 4.452, 11.177], [10.271, 7.116, 8.113], [10.006, 3.238, 6.582], [1.656, 2.526, 16.179], [4.769, 3.434, 11.844], [5.298, 10.439, 5.899], [6.14, 5.195, 10.342], [4.942, 4.954, 11.438], [10.113, 4.796, 7.028], [2.876, 5.554, 6.733], [8.895, 7.682, 8.771], [7.054, 2.124, 9.71], [5.495, 5.703, 12.765], [4.741, 9.666, 10.636], [9.819, 10.144, 10.759], [3.18, 2.84, 14.129], [8.03, 8.326, 7.566], [3.686, 5.774, 10.854], [1.516, 6.285, 6.148], [5.368, 8.955, 13.081], [3.076, 2.019, 15.506], [4.183, 9.732, 8.065], [5.992, 0.821, 12.471], [0.881, 2.665, 5.932], [4.234, 6.1, 6.01], [9.284, 8.882, 9.789], [3.372, 0.332, 12.406], [2.903, 7.99, 9.795], [2.599, 6.344, 9.821], [3.01, 3.944, 6.54], [10.464, 6.344, 6.689], [6.355, 4.455, 5.325], [4.367, 0.51, 7.103], [2.995, 0.416, 15.327], [0.195, 0.774, 9.87], [6.369, 6.277, 9.159], [2.219, 2.569, 6.851], [7.271, 3.165, 5.74], [0.327, 2.21, 9.137], [5.447, 7.606, 9.222], [9.401, 7.14, 5.682], [5.075, 1.674, 8.005], [6.348, 7.209, 18.151], [9.851, 10.047, 23.251], [7.825, 0.792, 14.923], [2.902, 9.454, 18.098], [6.351, 8.584, 21.858], [9.74, 5.687, 19.598], [2.851, 0.807, 21.671], [2.852, 3.332, 21.859], [8.101, 0.841, 23.627], [8.012, 8.542, 18.178], [10.038, 1.671, 17.869], [9.807, 2.406, 14.659], [8.1, 7.465, 22.148], [4.599, 6.092, 23.619], [6.385, 9.866, 17.85], [4.615, 3.114, 18.304], [2.851, 10.049, 23.252], [4.602, 8.9, 23.679], [9.849, 0.801, 21.668], [6.473, 0.714, 19.59], [8.265, 7.21, 19.894], [1.018, 4.6, 19.562], [2.874, 1.889, 18.301], [2.972, 7.941, 13.951], [1.069, 2.936, 18.172], [4.601, 0.841, 23.622], [2.851, 8.582, 21.86], [4.698, 10.019, 19.828], [6.352, 6.058, 21.666], [2.744, 5.748, 19.607], [4.601, 2.216, 22.152], [9.851, 3.327, 21.863], [6.351, 4.801, 23.248], [8.098, 3.651, 23.678], [4.599, 7.468, 22.149], [2.924, 8.977, 15.552], [8.1, 8.899, 23.674], [4.765, 8.625, 18.37], [4.707, 2.007, 20.037], [1.102, 3.648, 23.678], [8.168, 1.888, 20.071], [6.352, 10.05, 23.251], [9.852, 8.578, 21.86], [1.098, 6.089, 23.628], [9.775, 0.568, 19.565], [4.449, 7.211, 19.901], [9.854, 6.051, 21.667], [2.848, 0.448, 19.637], [2.845, 6.056, 21.669], [4.602, 3.651, 23.677], [1.146, 5.488, 15.955], [1.041, 8.498, 18.251], [1.1, 7.462, 22.153], [10.072, 6.823, 17.808], [6.268, 5.723, 19.536], [1.067, 9.92, 19.747], [1.102, 8.898, 23.679], [8.1, 6.092, 23.619], [5.939, 4.679, 17.75], [2.85, 4.8, 23.251], [8.1, 2.214, 22.153], [1.122, 7.173, 19.972], [4.48, 4.645, 19.793], [1.101, 2.213, 22.152], [6.351, 3.334, 21.857], [6.408, 2.071, 18.077], [8.019, 4.677, 19.43], [1.019, 1.942, 20.014], [6.354, 0.808, 21.67], [9.851, 4.799, 23.251], [1.099, 0.839, 23.623], [1.078, 8.848, 16.24], [5.487, 6.267, 16.567], [5.424, 3.82, 14.153], [8.039, 9.89, 19.755], [4.918, 7.239, 13.833], [7.787, 3.571, 17.663], [8.044, 5.607, 12.175], [8.14, 8.26, 16.146], [9.786, 9.544, 18.021], [7.292, 1.85, 11.51], [6.383, 1.304, 16.253], [4.53, 2.336, 16.261], [2.227, 8.888, 11.996], [3.24, 2.305, 12.214], [10.205, 0.483, 15.885], [9.089, 5.9, 15.454], [10.117, 4.892, 12.32], [7.613, 9.718, 13.162], [9.848, 4.35, 17.526], [7.355, 3.103, 15.76], [2.839, 4.387, 17.772], [0.912, 3.8, 14.004], [4.559, 8.159, 16.392], [2.548, 6.806, 17.747], [3.87, 5.554, 15.639]]}, "run_times": ["melt and quench of 2 cells with the learned potential PET-MAD, 64 runs (168 atoms): 3,122 to 6,261 s each on 4 vCPUs (AMD EPYC, Intel Xeon).", "r²SCAN relaxation, 127 runs (168 atoms): 114 to 1,164 s each on 16 vCPUs (AMD EPYC, Intel Xeon).", "HSE06 single point, 4 runs (168 atoms): 612 to 856 s each on 16 vCPUs (AMD EPYC, Intel Xeon)."]}